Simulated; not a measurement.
{"formula": "Ti2PdPt2", "space_group": "P4/mbm", "property": "relaxed structure and formation energy", "method": {"name": "r²SCAN", "program": "dft", "known_error": "On alloys and other crystals with few anions or none in our tests, it missed measured formation enthalpies by 0.05 eV per atom and volumes by 1.5% on average. Its competing phases and elements may have used any of our builds. Put on one zero, their energies agreed within 0.13 meV per atom in nine of ten, but about one magnetic run in fifty ended in another state."}, "notes": ["A learned potential took the relaxation's first steps, and DFT finished it. No distortion of lower symmetry was looked for, except any that an order of spins or orbitals brings, so the crystal may be unstable against one.", "The values with spin–orbit coupling rest on a further run, with no atom moved. All the others leave it out.", "The hull is built from a list of measured and predicted phases of these elements, in the same method. Most of those were relaxed by a learned potential and then loosely by DFT, which in a few left the potential's cell as it was.", "In our tests the cohesive energies of 22 transition metals missed by 0.4 eV per atom on average, and a compound carries its elements' errors in proportion.", "The states at the Fermi level are averaged over about 0.1 eV.", "The formation energy is relative to ω-Ti (lower in r²SCAN than its usual form), fcc Pd (ferromagnetic in r²SCAN, unlike the real metal; the moments lower that metal by about 10 meV per Pd atom) and fcc Pt.", "Our list of phases has no other structure of this formula, so none was compared."], "values": {"formation_energy_eV_per_atom": -0.85, "energy_above_hull_meV_per_atom": 67, "cohesive_energy_eV_per_atom": 5.82, "band_gap_eV": 0.0, "states_at_fermi_level_per_eV_per_atom": 0.49, "unenhanced_sommerfeld_coefficient_mJ_per_K2_per_mol_of_atoms": 1.15, "density_g_per_cm3": 12.31, "volume_Å3_per_atom": 15.99, "magnetic_order": "none", "formation_energy_with_spin_orbit_eV_per_atom": -0.845, "band_gap_with_spin_orbit_eV": 0.0, "states_at_fermi_level_with_spin_orbit_per_eV_per_atom": 0.46, "dimensions_of_bonding": 3, "is_polar": false, "nearest_neighbours_Å": {"Ti–Pt": 2.54, "Pd–Pt": 2.86}, "neighbours": {"Ti": "6 Pt (2 at 2.54 and 4 at 2.67 Å), 2 Ti at 2.98 Å and 4 Pd at 3.11 Å", "Pd": "4 Pt at 2.86 Å, 2 Pd at 2.98 Å and 8 Ti at 3.11 Å", "Pt": "6 Ti (2 at 2.54 and 4 at 2.67 Å), 3 Pt (1 at 2.78 and 2 at 2.98 Å) and 2 Pd at 2.86 Å"}, "lowest_mixture_of_other_formulas": [{"formula": "TiPt", "space_group": "P2_1/m", "share_of_atoms": 0.467, "formation_energy_eV_per_atom": -1.005, "structure_is_by_analogy": true}, {"formula": "TiPd3", "space_group": "P6_3/mmc", "share_of_atoms": 0.267, "formation_energy_eV_per_atom": -0.658, "structure_is_from": "the Materials Project"}, {"formula": "Ti3Pt5", "space_group": "Ibam", "share_of_atoms": 0.267, "formation_energy_eV_per_atom": -1.021, "structure_is_from": "the Materials Project"}], "energy_above_that_mixture_meV_per_atom": 67}, "structure": {"cell": {"a": 7.328, "c": 2.977}, "sites": [["Ti", "4g", 0.167, 0.667, 0], ["Pd", "2b", 0, 0, 0.5], ["Pt", "4h", 0.366, 0.866, 0.5]], "relaxed_in": "r²SCAN", "before_relaxation": {"source": "a calculated one from the Alexandria database", "space_group": "P4/mbm", "cell": {"a": 7.366, "c": 2.996}, "sites": [["Ti", "4g", 0.1671, 0.6671, 0], ["Pd", "2b", 0, 0, 0.5], ["Pt", "4h", 0.3661, 0.8661, 0.5]]}}, "notes_on_the_results": {"notes": ["No lower state came from starting with parallel or opposed spins."]}, "run_times": {"relaxation_and_ground_state": ["The learned potential PET-MAD, first guess at the structure, which DFT may not use (10 atoms): 12 s on 4 vCPUs (AMD EPYC).", "r²SCAN single point, 10 runs: from 8 s (10 atoms, 192 k-points, light settings) to 32 s (20 atoms, 96 k-points, spin-polarised, light settings) on 4 vCPUs (AMD EPYC), summing to 3.1 min.", "r²SCAN single point (20 atoms, 96 k-points, spin-polarised, light settings): 17 s on 16 vCPUs (AMD EPYC).", "r²SCAN relaxation (10 atoms, 224 k-points, 5 steps): 22 s on 4 vCPUs (AMD EPYC).", "r²SCAN single point with band energies (10 atoms, 288 k-points, bands at 158 k-points): 8 s on 16 vCPUs (AMD EPYC).", "r²SCAN single point with density of states (10 atoms, 108 k-points, 864-point k-mesh for the density of states): 21 s on 4 vCPUs (AMD EPYC).", "r²SCAN+SOC single point with density of states (10 atoms, 108 k-points, 864-point k-mesh for the density of states): 19 s on 16 vCPUs (AMD EPYC).", "Together these used 28 vCPU-minutes."]}}